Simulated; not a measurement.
{"formula": "BaZnGeO4", "space_group": "P6_3", "property": "Bader charges", "method": {"name": "r²SCAN, with Bader's analysis of the density", "program": "our DFT code", "known_error": "In our tests on over 100 crystals, our DFT code's and VASP's mean charges of an element differed by 0.01 e in the median, and by about 0.3 e at most, in perchlorates, where our DFT code's match a calculation with all the electrons."}, "notes": ["A Bader charge is not an oxidation state: in a salt it's usually smaller, and in an alloy it also counts how the atoms share the space.", "Our own script averages the atoms' charges, and gives any maximum of the density on a bond between two like atoms of a non-metal or metalloid to those atoms.", "The remaining notes are on the crystal's structure and ground state.", "The gap in r²SCAN is typically 20 to 30% too narrow, by our tests."], "values": {"mean_charges_e": {"Ba": 1.65, "Zn": 1.31, "Ge": 2.42, "O": -1.35}, "mean_basin_volumes_Å3": {"Ba": 25.4, "Zn": 11.3, "Ge": 8.1, "O": 16.5}}, "structure": {"cell": {"a": 9.326, "c": 8.85}, "sites": [["Ba", "2a", 0, 0, 0.0021], ["Ba", "2b", "1/3", "2/3", 0], ["Ba", "2b", "1/3", "2/3", 0.471], ["Zn", "6c", 0.0082, 0.3407, 0.1773], ["Ge", "6c", 0.0138, 0.3308, 0.7798], ["O", "6c", 0.0869, 0.3628, 0.9665], ["O", "6c", 0.1018, 0.5701, 0.2427], ["O", "6c", 0.1093, 0.8843, 0.2587], ["O", "6c", 0.1909, 0.4189, 0.6648]], "relaxed_in": "r²SCAN", "starting_structure": "a calculated one from the Alexandria database"}, "ground_state": {"method": "r²SCAN", "program": "our DFT code", "energy_above_hull_meV_per_atom": 17, "magnetic_order": "none"}, "run_times": {"this_property": ["Our DFT code, r²SCAN single point with Bader charges (42 atoms, 80 k-points): 28 s on 16 vCPUs (AMD EPYC)."]}}